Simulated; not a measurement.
{"formula": "Sr2BiAlTe5", "space_group": "Cmc2_1", "property": "piezoelectric response", "method": {"name": "r²SCAN+rVV10, from the Berry phases and stresses of strained cells, the Born charges and the vibrations at Γ, at 0 K, with the response to a field in r²SCAN", "program": "dft", "known_error": "In our tests of r²SCAN on three crystals like wurtzite, d₃₃ was 2 to 20% from the measured one, and a soft crystal's coefficients, or those whose electrons' and atoms' parts largely cancel, can be much further off."}, "notes": ["The coefficients are the independent ones of one domain, in Voigt's notation, with x along a and y in the plane of a and b. e is for a held strain, and d for a free crystal. Both change sign in the inverted crystal.", "The values leave out spin–orbit coupling.", "The remaining notes are on the crystal's structure and ground state.", "Without spin–orbit coupling, the gap in r²SCAN+rVV10 of a compound of Pb, Bi or Po can be far wider than the real one, as it is in PbTe and Bi₂Te₃.", "With spin–orbit coupling a gap in r²SCAN+rVV10 is usually too narrow, so it needn't be nearer the real one than the gap without."], "caution": "Some of these results are doubtful; see the notes after them.", "structure": {"cell": {"a": 4.393, "b": 19.817, "c": 13.879}, "sites": [["Sr", "4a", 0, 0.1132, 0], ["Sr", "4a", 0, 0.1248, 0.356], ["Bi", "4a", 0, 0.2058, 0.6531], ["Al", "4a", 0, 0.4417, 0.2587], ["Te", "4a", 0, 0.0371, 0.6514], ["Te", "4a", 0, 0.2856, 0.9996], ["Te", "4a", 0, 0.3151, 0.3192], ["Te", "4a", 0, 0.3555, 0.6765], ["Te", "4a", 0, 0.4943, 0.9198]], "relaxed_in": "r²SCAN+rVV10", "starting_structure": "a calculated one from the Alexandria database"}, "values": {"largest_longitudinal_e_C_per_m2": 0.29, "largest_longitudinal_d_pC_per_N": null, "largest_shear_d_pC_per_N": null, "size_of_hydrostatic_d_pC_per_N": 6.6, "largest_longitudinal_g_mV_m_per_N": null, "largest_thickness_coupling_k2_percent": 0.4, "largest_shear_thickness_coupling_k2_percent": null, "largest_clamped_film_e31f_C_per_m2": 0.54, "largest_harvesting_figure_GPa": null, "e_C_per_m2": {"e15": 0.3, "e24": 0.02, "e31": 0.19, "e32": 0.5, "e33": -0.07}, "d_pC_per_N": null, "elastic_constants_GPa": {"C11": 74.2, "C12": 19.8, "C13": 28.3, "C22": 50.2, "C23": 27.5, "C33": 50.6, "C44": 13.9, "C55": 32.4, "C66": 18.5}}, "ground_state": {"method": "r²SCAN+rVV10", "program": "dft", "energy_above_hull_meV_per_atom": 17, "magnetic_order": "none"}, "notes_on_the_results": {"notes": ["Strain coefficients, for a free crystal, as calculated but too unsure to count: d₁₅ = 9.3, d₂₄ = 1.2, d₃₁ = 2.8, d₃₂ = 14.8 and d₃₃ = −11.1 pC/N.", "The longitudinal e is largest in size along (x, y, z) = (0.83, 0.00, 0.55), at +0.29 C/m². Of that, +0.21 comes from the electrons with the atoms held, and +0.08 from the atoms' shifts, to which the vibration at 65 cm⁻¹ (58% Te and 40% Bi, by kinetic energy) gives +0.34.", "A plate's most nearly longitudinal thickness vibration has a coupling k² of up to 0.4%, with the plate's normal along (x, y, z) = (0.82, 0.00, 0.57). Along it, the static permittivity with the cell held is 26.6, and the stiffness against stretching is 80 GPa. A shear thickness vibration's k² is too unsure to count as a result, since a small error in the forces would change it by more than a quarter.", "In a film that its substrate holds in the plane, the transverse coefficient e₃₁,f, which is the charge on its faces for a stretch in the plane, is up to 0.54 C/m² in size, with the film's normal along c. With that normal, e₃₁,f is +0.54 C/m² for a stretch along (x, y, z) = (0.00, 1.00, 0.00), against +0.23 for one across that. Of the +0.54, −0.04 comes from the electrons with the atoms held, and +0.58 from the atoms' shifts, to which the vibration at 50 cm⁻¹ (66% Te and 30% Sr, by kinetic energy) gives +0.44. Its square over the permittivity is too unsure to count as a result, since a small error in the forces would change that by more than a quarter.", "The strain coefficients d are too unsure to count one by one, since together they would change by more than a quarter with C₁₁, C₂₂, … C₆₆ each 1 GPa stiffer and the vibrations stiffer by their likely error. Most of that change comes from the vibrations, the lowest of which is at 20 cm⁻¹. So stiffened, the largest longitudinal d would be 6.9 pC/N, a plate's largest voltage coefficient g would be 36.7 mV m/N and the largest shear coefficient would be 13.2 pC/N. The hydrostatic coefficient, which is the polarisation that an equal pressure on all sides gives, is less sensitive, and is 6.6 pC/N in size. The least principal strain coefficient for a field along the polar axis is too unsure to count as a result, since a small error in the forces would change it by more than a quarter.", "Those oversensitive figures came out as follows: the shear k² 2.1%, e₃₁,f²/ε 1.5 GPa, the largest longitudinal d 11.1 pC/N, a plate's largest g 55.0 mV m/N, the largest shear coefficient 20.2 pC/N and the least principal strain coefficient −11.1 pC/N.", "The lowest vibration at Γ, at 20 cm⁻¹, is too near zero to tell whether the crystal would distort."]}, "run_times": {"this_property": ["r²SCAN+rVV10 finite-difference Γ-point phonons with their ground state (18 atoms, 24 k-points): 2.5 min on 16 vCPUs (AMD EPYC).", "r²SCAN DFPT permittivity and Born charges with their ground state (18 atoms, 24 k-points, 162-point k-mesh for the density and further k-points of its own for the field's response): 1.9 min on 16 vCPUs (AMD EPYC).", "r²SCAN+rVV10 single point with Berry-phase polarisation, 7 runs (18 atoms, 192 k-points): 32 to 55 s each on 16 vCPUs (AMD EPYC), summing to 5.6 min.", "Together these used 2.7 vCPU-hours."]}}